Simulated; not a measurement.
{"formula": "BaAu4", "space_group": "I4/mmm", "property": "electric field gradients and quadrupole couplings", "method": {"name": "r²SCAN", "program": "dft", "known_error": "These runs use's own PAW data, which differ from the ground state's."}, "notes": ["The gradients are for atoms at rest. Vzz is the tensor's principal value of largest size. A coupling is the size of eQVzz/h, for the isotope's tabulated quadrupole moment Q (Stone, IAEA, INDC(NDS)-0833, 2021). A site's number counts its element's sites in the structure's order.", "Spin–orbit coupling is left out, which can move the gradients at and beside Au. In our tests it moved some heavy elements' by next to nothing, and Bi's in Bi₂Se₃ by over half."], "caution": "Some of these results are doubtful; see the notes after them.", "values": {"sites": {"Ba": {"Vzz_1e21_V_per_m2": 0.72, "asymmetry": 0.0, "isotope": "137Ba", "quadrupole_coupling_size_MHz": 4.12, "highest_NQR_line_MHz": 2.06}, "Au1": {"Vzz_1e21_V_per_m2": 11.6, "asymmetry": 0.0, "Vzz_axis": "along c", "isotope": "197Au", "quadrupole_coupling_size_MHz": 154, "highest_NQR_line_MHz": 77.0}, "Au2": {"Vzz_1e21_V_per_m2": -20.2, "asymmetry": 0.0, "Vzz_axis": "along c (towards a neighbouring Au)", "isotope": "197Au", "quadrupole_coupling_size_MHz": 268, "highest_NQR_line_MHz": 134}}}, "structure": {"cell": {"a": 4.65, "c": 11.325}, "sites": [["Ba", "2a", 0, 0, 0], ["Au", "4d", 0, 0.5, 0.25], ["Au", "4e", 0, 0, 0.3836]], "relaxed_in": "r²SCAN", "starting_structure": "a calculated one from the Alexandria database"}, "ground_state": {"method": "r²SCAN", "program": "dft", "energy_above_hull_meV_per_atom": 38, "magnetic_order": "none"}, "notes_on_the_results": {"notes": ["By Löwdin's projections in the DFT code, Au1's d orbitals hold 9.78 electrons, and dxy + dx²−y² − (dxz + dyz)/2 − dz² is 0.00, with z along the axis of Vzz; Au2's d orbitals hold 9.74 electrons, and dxy + dx²−y² − (dxz + dyz)/2 − dz² is +0.01, with z along the axis of Vzz. These counts move charge from anions to cations, so they compare only between sites with like neighbours, and to about 0.03 electron. A positive imbalance makes Vzz more positive, but uneven p orbitals, which aren't counted, often outweigh it.", "The gradient at Au1 and Au2 is less sure than the known error says. Those of linear gold(I) were 11 to 38% too small, and those of square-planar gold(III) up to 1.9 mm/s off, most of all where the measured one is near zero.", "At Ba, a coarser mesh of k-points may change the gradient by up to a quarter, or by 0.04 × 10²¹ V/m² where it is small."]}, "run_times": {"this_property": ["r²SCAN single point with electric field gradients (5 atoms, 3,888 k-points): 61 s on 4 vCPUs (Intel Xeon).", "r²SCAN single point with electric field gradients on a coarser k-mesh as a check (5 atoms, 1,600 k-points): 16 s on 4 vCPUs (Intel Xeon).", "r²SCAN single point (5 atoms, 864 k-points): 22 s on 4 vCPUs (AMD EPYC).", "Together these used 6.6 vCPU-minutes."]}}